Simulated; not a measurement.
{"formula": "Dy2OS2", "space_group": "P2_1/c", "property": "point defect", "of": {"defect": "O on S's site", "site": ["S", "4e", 0.1801, 0.6344, 0.5754]}, "method": {"name": "HSE06 supercell at one k-point, with the atoms held where r²SCAN left them after a search in PBEsol, and corrected for its size", "program": "VASP 6.6.1, with our DFT code for the band gap and the permittivities, and pydefect 0.10.1 for the correction", "known_error": "This sort of defect wasn't checked systematically, but donors' levels deeper than 0.1 eV were 0.3 eV from measured ones on average, and anion vacancies' 0.5 eV; it binds localised holes less deeply than our study in r²SCAN, by up to 2 eV in the widest gaps."}, "notes": ["An electron that might trap itself beside it wasn't sought. Only the nearest neighbours are listed, so longer bonds may be left out.", "The remaining notes are on the crystal's structure and ground state.", "Dy is calculated as trivalent, with its 4f electrons held in the core, so their moment and levels are left out. Its PAW file is pslibrary's, regenerated with an added f projector that was set by agreement with VASP.", "The gap in r²SCAN is usually too narrow, but the 4f levels that are left out, above all Pr's and Tb's, can really lie inside a wide gap, and make the real one narrower still."], "caution": "Some of these results are doubtful; see the notes after them.", "structure": {"cell": {"a": 8.256, "b": 6.879, "c": 6.849, "beta": 99.44}, "sites": [["Dy", "4e", 0.0763, 0.1434, 0.3218], ["Dy", "4e", 0.3613, 0.5539, 0.2497], ["O", "4e", 0.1166, 0.0871, 0.6498], ["S", "4e", 0.1801, 0.6344, 0.5754], ["S", "4e", 0.4236, 0.2229, 0.4697]], "relaxed_in": "r²SCAN", "starting_structure": "a measured one from the Crystallography Open Database"}, "values": {"host_band_gap_eV": 3.54, "stable_charges": [1, 0], "transition_levels": [{"charges": "+1/0", "above_valence_band_eV": 0.1, "below_conduction_band_eV": 3.44}]}, "ground_state": {"method": "r²SCAN", "program": "our DFT code", "energy_above_hull_meV_per_atom": 9, "magnetic_order_without_4f_moments": "none"}, "notes_on_the_results": {"notes": ["Charges from +2 to −2 were calculated, in a supercell of 60 atoms whose images lie 9.7 Å apart. There, at one mean-value k-point, away from Γ, VASP relaxed 17 defect structures with PBEsol, and then, with r²SCAN, the best at each charge that the defect held. A relaxation stops, often at its first step in the second functional, once it is predicted to gain under 4 meV more in the first or 8 meV in the second, and that gain is counted. One that runs out of steps may have up to 50 meV left. The size correction (after Kumagai and Oba) uses a static permittivity of 15.8 to 16.8 by axis. Of two sites it is on the one that is lowest at a charge of 0, by 0.10 eV in PBEsol. Its other charges were started only there, and on another site its levels may differ.", "VASP then ran HSE06 on two of the defect's structures and on the perfect cell, with the atoms held. Those are the states that were stable in r²SCAN or might become so, and the hybrid hasn't tested any other charge. The valence-band top is the perfect cell's highest level, moved by r²SCAN's step from its k-point to the true top, and the gap of 3.5 eV is HSE06's by our DFT code. The 4f electrons of Dy are held in the core, so any band edge, level or trapping that they would bring is left out.", "As the Fermi level rises through the gap, the defect's charge goes from +1 to 0. (+1/0) lies 0.10 eV above the valence-band top and 3.44 eV below the conduction-band bottom. No negative state was found to be stable in the gap.", "Counting from the valence-band top, the study from r²SCAN's energies, in the same gap, has (+1/0) at 0.27 eV. That study's energy at a charge of +1 isn't plain r²SCAN's, whose self-interaction tends to spread a carrier. The trapped hole's energy is taken from its orbital, as calculated in the same structure without that carrier.", "At a charge of 0, it has 3 Dy at 2.21 to 2.25 Å and 3 O at 2.84 to 3.35 Å, where S had 5 Dy at 2.77 to 3.16 Å and 4 O at 3.21 to 3.34 Å (of which 2 Dy are now 3.77 to 3.86 Å away and 1 O is now 3.96 Å away), and lies 0.8 Å off the site. At a charge of +1, with one unpaired electron and 73% of the atoms' spin on two S, it has 3 Dy at 2.17 to 2.26 Å and 3 O at 2.83 to 3.36 Å, where S had 5 Dy at 2.77 to 3.16 Å and 4 O at 3.21 to 3.34 Å (of which 2 Dy are now 3.69 to 3.83 Å away and 1 O is now 3.89 Å away), and lies 0.7 Å off the site.", "The level (+1/0) lies so near the valence-band top that the charge +1 may not be stable. HSE06 often makes so wide a gap too narrow, by a few tenths of an eV or, in the widest, by over 2 eV, so levels may lie further from one edge or both than is given, and one just inside the true gap may be missed."]}, "run_times": {"this_property": ["Our DFT code, r²SCAN single point (20 atoms, 30 k-points): 12 s on 4 vCPUs (AMD EPYC).", "Our DFT code, HSE06 single point with band energies (20 atoms, 30 k-points, bands at 1 k-point): 2.5 min on 16 vCPUs (AMD EPYC).", "Our DFT code, r²SCAN single point with band energies (20 atoms, 54 k-points, bands at 4 k-points): 19 s on 4 vCPUs (AMD EPYC).", "Our DFT code, r²SCAN DFPT Γ-point phonons, permittivity and Born charges with their ground state (20 atoms, 30 k-points, 288-point k-mesh for the field's response in a reduced basis): 11 min on 16 vCPUs (AMD EPYC).", "pydefect, finite-size charge corrections, 21 runs: 2 to 7 s each on 4 vCPUs, summing to 62 s.", "Its runs, timed or not, include those on the perfect crystal, and the semilocal search for the defect's structures."]}}